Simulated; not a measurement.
{"formula": "Au2GeBi2", "space_group": "P-1", "property": "orbital make-up of the electronic states", "method": {"name": "r²SCAN, with Löwdin's projections of the states", "program": "our DFT code", "known_error": "In our tests on 61 crystals, our DFT code and VASP agreed within 0.05 eV on a centre and 1 point on a share nine times in ten, but another choice of orbitals often changes a share by 10 to 60% of itself, and typically moves a centre by 0.1 eV, or by 0.3 for an early metal's d and 0.7 for a metal's p."}, "notes": ["Our DFT code projects the states on free atoms' orbitals, made orthogonal by Löwdin's method, and our own script averages over energy, so counts and shares are approximate.", "A shell's centre is the mean energy of the middle 80% of its filled states, over all its element's atoms, and its marks are the means around their 10% and 90% points. Its count includes its share of the bonds, so a formally empty shell has one too.", "Energies are from the Fermi level, and states are counted down to −12 eV, or −17 for Ge 4s, Ge 4p, Bi 6s and Bi 6p. A shell may have gaps between its marks, so its centre is a mean and needn't be a level. Weight in a distant band can pull a mark far out, and the centre too.", "Densities of states are of both spins, and are converged to about 5%, except beside narrow peaks and in dips. Those at the Fermi level are averaged over about 0.1 eV, so beside a steep edge they take in its tail.", "The rest of the states lies in shells that aren't named, such as most elements' outer s, or in no orbital, as between the atoms. Most metals' empty p shells aren't projected on, so their neighbours' counts and shares take in part of that weight.", "These states are calculated without spin–orbit coupling, which would split Au 5d and Bi 6p."], "structure": {"cell": {"a": 4.241, "b": 6.841, "c": 9.344, "alpha": 80.66, "beta": 73.48, "gamma": 71.18}, "sites": [["Au", "2i", 0.1624, 0.2733, 0.0283], ["Au", "2i", 0.2486, 0.1087, 0.6207], ["Ge", "2i", 0.2927, 0.9453, 0.8811], ["Bi", "2i", 0.2165, 0.6974, 0.5762], ["Bi", "2i", 0.278, 0.5762, 0.1986]], "relaxed_in": "r²SCAN", "starting_structure": "a calculated one from the Alexandria database"}, "values": {"filled_shells": {"Au 5d": {"electrons_per_atom": 9.6, "centre_eV": -4.86, "lower_mark_eV": -5.9, "upper_mark_eV": -3.5}, "Ge 4s": {"electrons_per_atom": 1.7, "centre_eV": -8.22, "lower_mark_eV": -10.9, "upper_mark_eV": -1.9}, "Ge 4p": {"electrons_per_atom": 2.6, "centre_eV": -3.7, "lower_mark_eV": -7.6, "upper_mark_eV": -0.7}, "Bi 6s": {"electrons_per_atom": 1.9, "centre_eV": -10.92, "lower_mark_eV": -12.6, "upper_mark_eV": -5.1}, "Bi 6p": {"electrons_per_atom": 3.1, "centre_eV": -3.01, "lower_mark_eV": -6.9, "upper_mark_eV": -0.5}}, "states_at_the_fermi_level_per_eV_per_atom": 0.39, "mean_states_per_eV_per_atom_in_ranges_from_the_fermi_level": {"−1.5 to 0 eV": 0.47, "−0.3 to 0 eV": 0.42, "0 to 0.3 eV": 0.36, "0 to 1.5 eV": 0.41}, "shares_at_the_fermi_level_percent": {"Bi 6p": 55, "Ge 4p": 18, "Au 5d": 10, "Ge 4s": 4, "Bi 6s": 3, "the rest": 11}, "states_at_the_fermi_level_per_eV_per_atom_of_its_element": {"Au 5d": 0.093, "Ge 4s": 0.074, "Ge 4p": 0.35, "Bi 6s": 0.027, "Bi 6p": 0.54}}, "ground_state": {"method": "r²SCAN", "program": "our DFT code", "energy_above_hull_meV_per_atom": 101, "magnetic_order": "none"}, "notes_on_the_results": {"notes": ["Within 1.5 eV of the Fermi level the density of states, per eV and atom and averaged over about 0.1 eV, is highest (0.53) at −1.25 eV. Within 1.5 eV of the Fermi level it is lowest (0.35) at +0.20 eV."]}, "run_times": {"this_property": ["Our DFT code, r²SCAN single point with density of states (10 atoms, 216 k-points, 1,280-point k-mesh for the density of states): 50 s on 16 vCPUs (AMD EPYC)."]}}